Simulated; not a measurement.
{"formula": "MoFeGe", "space_group": "F-43m", "property": "band gap", "method": {"name": "HSE06, without phonons or spin–orbit coupling, but for the values that name the coupling", "program": "dft", "known_error": "In our tests on eight compounds of Cr, Fe, Co or Ni without moments, HSE06's gap was always wider than the measured one, by 0.5 to 2.3 eV, about as much as it lay above plain r²SCAN's."}, "notes": ["The change that spin–orbit coupling makes to the gap is from HSE06 made self-consistent with it.", "The remaining notes are on the crystal's structure and ground state.", "r²SCAN puts the magnetic metals Cr, Fe and Co too low in energy beside many of their compounds, so one that has been made can seem unstable, most of all where that element is among its competing phases."], "structure": {"cell": {"a": 5.581}, "sites": [["Mo", "4a", 0, 0, 0], ["Fe", "4c", 0.25, 0.25, 0.25], ["Ge", "4b", 0.5, 0.5, 0.5]], "relaxed_in": "r²SCAN", "starting_structure": "a calculated one from the Alexandria database"}, "values": {"band_gap_eV": 0.55, "gap_type": "indirect", "valence_top_at": "L", "conduction_bottom_at": "X", "least_direct_gap_eV": 1.31, "least_direct_gap_at": "X", "band_gap_with_spin_orbit_eV": 0.53, "least_direct_gap_with_spin_orbit_eV": 1.24}, "ground_state": {"method": "r²SCAN", "program": "dft", "energy_above_hull_meV_per_atom": 70, "band_gap_eV": 0.05, "magnetic_order": "none"}, "run_times": {"this_property": ["HSE06 single point with band energies (3 atoms, 7×7×7 k-mesh, bands at 3 k-points): 10 s on 16 vCPUs (AMD EPYC).", "r²SCAN+SOC single point with band energies (3 atoms, 7×7×7 k-mesh, with a search for the band edges over many further k-points): 9 s on 4 vCPUs (AMD EPYC).", "HSE06+SOC single point with band energies (3 atoms, 7×7×7 k-mesh, bands at 2 k-points): 60 s on 16 vCPUs (AMD EPYC).", "Together these used 19 vCPU-minutes."]}}